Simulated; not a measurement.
{"property": "capture of carriers at a defect's level", "host": "crystalline InGaZnO₄, with Ga and Zn ordered in rows", "formula": "InGaZnO4", "space_group": "P2/m", "defect": "Mg on a site of Zn next to N on a site of O", "symbol": "Mg_Zn–N_O", "level": "(+2/+1)", "lies_on": "site 3 of O's 4 kinds (2 Ga and 2 Zn at a mean 2.03 Å in the crystal)", "method": "Every value is calculated by DFT, and not measured, in our plane-wave PAW DFT code. Each is under its method's name: the screened hybrid HSE06; DD-r²SCAN, which is r²SCAN with a share of 1/ε∞ = 0.247 of unscreened exact exchange; the middle-range hybrid HISS; or plain r²SCAN, whose gap is too narrow. The cell has 168 sites, on r²SCAN's lattice, with one mean-value k-point and smooth cutoffs centred on 510 eV (HSE06 and HISS) and 540 eV (DD-r²SCAN and r²SCAN). Each charge's start came from a search of many sites, shapes and spins in r²SCAN and HSE06, on an earlier build. HSE06 relaxed those starts. To find two states that a downhill path joins, one charge's structure is then given the other charge and relaxed. Each method relaxed both states at those spins, and followed each along the line through the minima, with closed shells kept unpolarised. Lower electronic states were searched for at both minima's structures, and not at the other points. The points take a looser SCF tolerance than the default, which moved a test's energy by under 0.2 meV. Where the carrier leaves its orbital on the defect, the difference of the two curves is extended as a straight line. Levels have Kumagai and Oba's correction (Phys. Rev. B 89, 195205), and count from that method's own band edges. The ions beyond the cell are added, as a second vibration that a point charge displaces, to the relaxation energies, Huang–Rhys factors, light, barriers and cross-sections. Cross-sections follow Alkauskas, Yan and Van de Walle (Phys. Rev. B 90, 075202), on each method's anharmonic curves. All take HSE06's electron–phonon coupling with the bands within 26 meV of the edge, uncorrected for the cell's charge, and a point charge's Sommerfeld factor at HSE06's harmonic mean mass. That analysis is by our own code. There is no spin–orbit coupling, dispersion term, vibrational entropy or narrowing of the gap by vibrations.", "lab_check": {"result": "This kind missed most of the marks that were set before it was compared with measurements. Only its levels passed. The figures are HSE06's, mostly for Si, Ge and GaN, and no gate oxide or silicon nitride was checked.", "levels": "Passed in HSE06 and DD-r²SCAN, and missed in the other two. 55 of 57 were found, and missed by 0.13 eV on average (10% of the gap), and by up to 0.67. DD-r²SCAN's missed by 0.13, HISS's by 0.18 and r²SCAN's by 0.28. Differences within a host missed by 0.14 eV, which is 90% of their mean size, though those over 0.2 eV had the right sign in 93% of pairs. The only three in oxides (Ga₂O₃ and ZnO) were all about 0.4 eV too shallow (34 to 71% of their depth). HSE06's gaps of GaN and AlN are 8% too narrow, and the other hybrids' 5 to 16% too wide. Oxides' gaps may be further off.", "relaxation_energies": "Missed. 20 were too large by 0.17 eV on average (53% of the measured mean), as an offset and not a factor, and the other hybrids' were larger still. In GaN about 0.07 eV of that comes from how the measured ones are defined. Changes within a host were good to 28%, and those over 0.1 eV had the right sign in 96% of pairs. Ten phonon energies were 37% too low, largely as they leave out the ions beyond the cell.", "light": "Missed. All 16 energies were too low, by 0.45 eV on average (17%; DD-r²SCAN's missed by 12% and HISS's by 11%) and by up to 1.3 in ZnO, though changes over 0.2 eV within a host all had the right sign. Ten widths in GaN were within 11% on average, but their order was unreliable.", "cross_sections": "Missed badly. 30 of 44 got a value. The 16 that release under three times their relaxation energy were off by a median factor of 10, and by up to 10⁵. The other 14 were off by a median factor of about 6,000, and by up to 10¹⁰ or more, nearly all too low, as were all 7 at attractive centres.", "barriers": "Missed. The cross-sections' own had a value for only 11, which missed by 0.02 eV on average, or as much as their size. Of the 16 classical barriers on the curves, 8 were under 0.1 eV, and the rest were 0.12 to 2.3 eV. So a high barrier or a small cross-section here doesn't show that the real capture is slow."}, "known_error": "A random sample, of 69 levels of 25 defects, was repeated in HSE06 in a cell about twice as large, at one k-point. In gaps over 2 eV the levels moved by 0.3% of the gap on average, the relaxation energies by 1.5% of their mean and the barriers by 5% of theirs. In narrower gaps those were 1.3%, 7% and 27%, the last mostly in a few cases. Cross-sections typically moved under twofold, but at worst by over 10⁵ (in Ge). By the later, fuller set of those repeats, about one in nine distances between the minima, and one in seven Huang–Rhys factors, moved by 10% or more. Searching 26 crossings in all coordinates changed their barriers by about 20% of their mean, and lowered 5 by over 0.1 eV. In a small cell, VASP's HSE06 repeated 172 sums of the two relaxation energies to 0.3% of their mean in the wider gaps, and to 0.5% in the narrower. In one more it ended in another electronic state, and was 55% higher. A barrier that rests on an extended curve is rough. Searching 61 defects again, with three times the random moves, found a lower state at 7 of their 183 stable charges (4%).", "definitions": "Q is the mass-weighted distance along the straight line from the higher charge's minimum (x = 0) to the lower's (x = 1). A charge's relaxation energy is its energy at the other's structure above its own minimum. Its phonon energy is from the cell's curvature along Q about that minimum, and its Huang–Rhys factor counts the phonons in its relaxation. A barrier on the curves is the least classical energy at which the two states meet, with the carrier at its band's edge. Tunnelling or a crossing off the line can make a real activation energy far lower, and a repulsive centre's field adds to it. Marcus's is (released − λ)²/4λ, for the mean relaxation energy λ, where the two are within twofold. A capture is inverted if it releases more than the final charge's relaxation energy. Light's energies are vertical ones, between the level and that band's edge. They're given where they lie in the gap and both charges keep the carrier on the defect, and don't show that it glows. A width is at half height, for a Gaussian. It takes one vibration along the line for all those in the cell, and so is narrower than they would give wherever soft and stiff ones both take part. A cross-section is for direct capture by many phonons alone, into one final structure, and is the coefficient over √(3kT/m), with the density-of-states mass. It leaves out capture through excited or hydrogen-like states, other vibrations, Auger capture and light, so a real one can be far larger. The carrier is taken to be in its band, though many oxides trap holes by themselves. A host's atom between the sites, with an empty site beside it, has sometimes just swung aside by about 1 Å, with its bonds whole. A small v is a vacancy.", "notes_with_values_in_HSE06_unless_they_name_another_method": ["Some of these results are doubtful; see the notes after them."], "band_gap_eV": {"HSE06": 3.02, "DD-r²SCAN": 4.08, "HISS": 4.04, "r²SCAN": 1.79}, "level_above_valence_band_eV": {"HSE06": 1.02, "DD-r²SCAN": 1.65, "HISS": 1.66, "r²SCAN": 0.03}, "distance_between_the_minima_u½Å": {"HSE06": 2.71, "DD-r²SCAN": 2.82, "HISS": 2.99, "r²SCAN": 2.68}, "longest_move_of_an_atom_Å": {"HSE06": 0.19, "DD-r²SCAN": 0.2, "HISS": 0.21, "r²SCAN": 0.19}, "part_of_each_relaxation_energy_from_ions_beyond_the_cell_eV": 0.26, "states": [{"charge": 2, "net_spin_μB": 1, "structure_in_HSE06": "One O lies between the sites, with 1 N at 1.35 Å, 1 Mg at 1.95 Å, 1 In at 2.27 Å, 2 O at 2.71 to 2.72 Å and 2 Ga at 2.82 Å. One Mg lies 0.44 Å from a 5-fold site of Zn, with 4 O at 1.87 to 1.96 Å and 1 N at 2.29 Å. One N lies 0.43 Å from a 4-fold site of O, with 1 O at 1.35 Å, 2 Ga at 2.00 Å and 1 Mg at 2.29 Å. A 4-fold site of O is empty, 1.31 Å from the O, 2.34 Å from the Mg and 2.66 Å from the N.", "relaxation_is_a_rough_one_from_an_extended_curve_in": "r²SCAN", "relaxation_energy_eV": {"HSE06": 1.37, "DD-r²SCAN": 1.49, "HISS": 1.57, "r²SCAN": 1.13}, "phonon_energy_meV": {"HSE06": 37, "DD-r²SCAN": 37, "HISS": 35, "r²SCAN": 35}, "Huang_Rhys_factor": {"HSE06": 34.0, "DD-r²SCAN": 37.0, "HISS": 41.0, "r²SCAN": 28.0}}, {"charge": 1, "net_spin_μB": 0, "structure_in_HSE06": "One O lies between the sites, with 1 N at 1.52 Å, 1 Mg at 1.95 Å and 1 In at 2.11 Å. One Mg lies 0.37 Å from a 5-fold site of Zn, with 4 O at 1.92 to 2.01 Å and 1 N at 2.02 Å. One N lies 0.37 Å from a 4-fold site of O, with 1 O at 1.52 Å, 2 Ga at 1.94 to 1.95 Å and 1 Mg at 2.02 Å. A 4-fold site of O is empty, 1.14 Å from the O, 2.33 Å from the Mg and 2.63 Å from the N.", "relaxation_energy_eV": {"HSE06": 1.53, "DD-r²SCAN": 1.62, "HISS": 1.68, "r²SCAN": 1.4}, "phonon_energy_meV": {"HSE06": 39, "DD-r²SCAN": 40, "HISS": 39, "r²SCAN": 37}, "Huang_Rhys_factor": {"HSE06": 36.0, "DD-r²SCAN": 38.0, "HISS": 40.0, "r²SCAN": 35.0}}], "electron_capture": {"reaction": "Mg_Zn–N_O(+2) + e⁻ → Mg_Zn–N_O(+1)", "centre": "attractive", "energy_released_eV": {"HSE06": 2.0, "DD-r²SCAN": 2.44, "HISS": 2.38, "r²SCAN": 1.76}, "barrier_rests_on_an_extended_curve_in": "r²SCAN", "barrier_on_the_curves_eV": {"HSE06": 0.04, "HISS": 0.08, "r²SCAN": 0.02}, "Marcus's_barrier_eV": {"HSE06": 0.05, "DD-r²SCAN": 0.12, "HISS": 0.09, "r²SCAN": 0.05}, "emitted_light_eV": {"HSE06": 0.47, "DD-r²SCAN": 0.81, "HISS": 0.7, "r²SCAN": 0.36}, "its_width_at_0_K_eV": {"DD-r²SCAN": 0.61}, "absorbed_light_that_frees_the_carrier_eV": {"DD-r²SCAN": 3.93, "HISS": 3.95}, "doubts_on_the_cross_section": "With the coupling at Mg_Zn–N_O(+2) instead, HSE06 gives 3e-14 cm². An attractive centre often captures much faster through its hydrogen-like states.", "direct_multiphonon_cross_section_at_300_K_cm²": {"HSE06": 1.4e-15, "DD-r²SCAN": 2.3e-16, "HISS": 5.5e-16, "r²SCAN": 2e-15}, "its_range_among_the_hybrids_in_decades": 0.8, "in_HSE06": {"coupling_eV_per_u½Å": 0.0057, "coupling_taken_at": "Mg_Zn–N_O(+1)", "Sommerfeld_factor_at_300_K": 14.0, "coefficient_at_300_K_cm³_per_s": 3.2e-08, "cross_section_cm²": {"150 K": 2.1e-15, "450 K": 1.1e-15}, "its_activation_energy_near_300_K_eV": -0.01}}, "hole_capture": {"reaction": "Mg_Zn–N_O(+1) + h⁺ → Mg_Zn–N_O(+2)", "centre": "repulsive", "energy_released_eV": {"HSE06": 1.02, "DD-r²SCAN": 1.65, "HISS": 1.66, "r²SCAN": 0.03}, "barrier_rests_on_an_extended_curve_in": "DD-r²SCAN, HISS and r²SCAN", "barrier_on_the_curves_eV": {"HSE06": 0.03, "DD-r²SCAN": 0.0, "HISS": 0.0}, "Marcus's_barrier_eV": {"HSE06": 0.03, "DD-r²SCAN": 0.0, "HISS": 0.0, "r²SCAN": 0.3}, "emitted_light_eV": {"DD-r²SCAN": 0.15, "HISS": 0.09}, "absorbed_light_that_frees_the_carrier_eV": {"HSE06": 2.55, "DD-r²SCAN": 3.27, "HISS": 3.34, "r²SCAN": 1.43}, "direct_multiphonon_cross_section_at_300_K_cm²": {"HSE06": 1.8e-18, "DD-r²SCAN": 5.1e-18, "HISS": 5.8e-18, "r²SCAN": 3.9e-23}, "its_range_among_the_hybrids_in_decades": 0.5, "in_HSE06": {"coupling_eV_per_u½Å": 0.02, "coupling_taken_at": "Mg_Zn–N_O(+2)", "Sommerfeld_factor_at_300_K": 0.00055, "coefficient_at_300_K_cm³_per_s": 1.5e-11, "cross_section_cm²": {"150 K": 1.6e-19, "450 K": 5.3e-18}, "its_activation_energy_near_300_K_eV": 0.08}}, "agreement_between_methods": {"the_level_lies": {"in the gap's lower half": "HSE06, DD-r²SCAN, HISS and r²SCAN"}, "the_lower_barrier_on_the_curves_is": {"neither, within 0.05 eV or both too high": "HSE06", "the hole's": "DD-r²SCAN and HISS", "the electron's": "r²SCAN"}, "the_electron's_capture_is": {"inverted": "HSE06, DD-r²SCAN, HISS and r²SCAN"}, "the_hole's_capture_is": {"not inverted": "HSE06 and r²SCAN", "inverted": "DD-r²SCAN and HISS"}, "range_of_λ_among_the_hybrids_as_percent_of_its_mean": 11}, "atoms_in_HSE06": {"orbital_that_takes_the_carrier": "By Löwdin's projections at x = 0.5 and one k-point, which can make like atoms differ, it has 59% on N1 (mostly p) and 20% on O1 (mostly p), and 1% on the half of the atoms that is furthest from the defect.", "bonds_and_near_distances_that_change_most_Å_from_+2_to_+1": ["Mg1–N1 2.293 → 2.018", "O1–N1 1.350 → 1.519", "O1–In1 2.272 → 2.111", "Ga3–O2 2.365 → 2.246", "Ga4–O3 2.319 → 2.227", "Ga2–O8 2.149 → 2.219"], "columns": "atom | place at x = 0, in Å from the defect's middle | move to x = 1, in Å | moments at x = 0 and 1, in μB | Bader charges likewise", "nearest_atoms": ["Mg1 | 0.83 0.48 1.07 | -0.11 -0.07 0.00 | 0.03 0.00 | 1.74 1.73", "N1 | -1.11 -0.64 0.57 | 0.11 0.07 0.09 | 0.58 0.00 | -0.57 -1.04", "O1 | -0.28 -0.18 -0.39 | 0.08 0.05 -0.16 | 0.23 0.00 | -0.85 -0.98", "O2 | 0.69 2.35 1.01 | 0.00 -0.02 0.08 | 0.00 0.00 | -1.44 -1.43", "O3 | 2.37 -0.58 1.05 | -0.01 0.01 0.06 | 0.00 0.00 | -1.44 -1.43", "O4 | 0.68 0.40 3.03 | 0.04 0.01 0.05 | 0.01 0.00 | -1.41 -1.40", "Ga1 | -2.81 0.40 0.72 | 0.09 -0.06 -0.03 | 0.02 0.00 | 1.94 1.93", "Ga2 | -1.07 -2.63 0.73 | -0.01 0.12 -0.03 | 0.02 0.00 | 1.94 1.92", "In1 | -1.22 -0.70 -2.40 | 0.01 0.01 0.07 | 0.02 0.00 | 1.98 1.98", "In2 | 2.36 -0.71 -2.35 | -0.04 0.00 0.04 | 0.00 0.00 | 1.94 1.94", "In3 | 0.56 2.43 -2.38 | -0.02 -0.04 0.05 | 0.00 0.00 | 1.94 1.94", "O5 | 2.13 1.24 -3.11 | -0.01 0.00 0.00 | 0.00 0.00 | -1.28 -1.28", "O6 | -1.14 -2.61 -1.22 | 0.00 -0.04 -0.01 | 0.02 0.00 | -1.32 -1.33", "O7 | -2.82 0.33 -1.23 | -0.04 0.02 -0.01 | 0.02 0.00 | -1.32 -1.33", "O8 | -1.11 -2.46 2.88 | -0.01 0.00 0.05 | 0.00 0.00 | -1.33 -1.33", "Ga3 | 0.64 2.32 3.37 | 0.01 0.00 -0.04 | 0.00 0.00 | 1.97 1.98", "Ga4 | 2.33 -0.59 3.37 | 0.01 0.01 -0.03 | 0.00 0.00 | 1.98 1.98"]}, "curves_in_HSE06": {"columns": "x | Q in u½Å | the cell's energy in eV above its own minimum, of Mg_Zn–N_O(+2) | of Mg_Zn–N_O(+1). Brackets mark a point that the curve leaves out, as one charge's electrons are changing their state there or before it, and a dash one that wasn't obtained.", "points": ["-1.48 | -4.02 | 2.571 | –", "-1.08 | -2.92 | 1.391 | (4.331)", "-0.70 | -1.91 | 0.600 | (3.291)", "-0.34 | -0.93 | 0.143 | 2.221", "0.00 | 0.00 | 0.000 | 1.273", "0.25 | 0.68 | 0.074 | 0.728", "0.50 | 1.36 | 0.293 | 0.329", "0.75 | 2.04 | 0.647 | 0.084", "1.00 | 2.71 | 1.108 | 0.000", "1.32 | 3.59 | (1.540) | 0.149", "1.65 | 4.47 | – | 0.615", "1.96 | 5.33 | – | 1.421", "2.28 | 6.18 | – | 2.629"]}, "host_crystal": {"primitive_cell_Å": ["6.6346 0.0248 0.0275", "-1.6479 2.8543 0.0000", "1.6985 0.9806 8.6074"], "supercell_matrix": [[-2, -3, 1], [0, 3, -1], [-1, -3, -1]], "nearest_image_Å": 13.2, "means_over_directions_in_r²SCAN": {"optical_permittivity": 4.05, "static_permittivity": 11.9, "mean_longitudinal_optical_phonon_meV": 70}, "masses_of_one_band_and_valley_in_HSE06": {"electron": {"density_of_states": 0.25, "harmonic_mean": 0.25}, "hole": {"density_of_states": 2.1, "harmonic_mean": 1.7}}}, "notes_on_the_results": {"notes_with_values_in_HSE06_unless_they_name_another_method": ["This Mg_Zn–N_O(+2) lies 0.13 eV above the lowest that was found at that charge, which lies on site 1 of O's 4 kinds (2 Ga and 2 Zn at a mean 1.99 Å in the crystal). The level between the two charges' lowest states, which needs a change of site, is at 1.15 eV from the valence band's edge.", "Mg_Zn–N_O(+2) is never the lowest charge (a negative U), by at least 0.11 eV: +4 and 0 are equal at 0.95 eV from the valence band's edge, though their lowest states and its own aren't all on one kind of site.", "Mg_Zn–N_O(+1) is never the lowest charge (a negative U), by at least 0.31 eV: +4 and 0 are equal at 0.95 eV from the valence band's edge, though their lowest states and its own aren't all on one kind of site.", "In the search for starts this pair at +2 lay above its separated parts at every Fermi level, so there it isn't bound, and would last only while they can't move."]}, "run_times": ["HSE06 relaxation and search for lower electronic states in our DFT code, 4 runs (168 atoms): 25 to 37 s each on one H100.", "HSE06 in our DFT code: both charges' relaxations, the points of both curves, and the searches for lower electronic states (168 atoms): 220 s on one H100.", "HSE06 relaxation of the perfect supercell, and band edges in the primitive cell, in our DFT code (168 atoms): 20 s on one H200.", "HSE06 electron–phonon couplings with the band edges in our DFT code (168 atoms): 176 s on one H100.", "DD-r²SCAN in our DFT code: both charges' relaxations, the points of both curves, and the searches for lower electronic states (168 atoms): 270 s on one H100.", "DD-r²SCAN relaxation of the perfect supercell, and band edges in the primitive cell, in our DFT code (168 atoms): 27 s on one H200.", "HISS in our DFT code: both charges' relaxations, the points of both curves, and the searches for lower electronic states (168 atoms): 312 s on one H100.", "HISS relaxation of the perfect supercell, and band edges in the primitive cell, in our DFT code (168 atoms): 41 s on one H200.", "r²SCAN in our DFT code: both charges' relaxations, the points of both curves, and the searches for lower electronic states (168 atoms): 1,194 s on 32 vCPUs (AMD EPYC 9755).", "r²SCAN relaxation of the perfect supercell, and band edges in the primitive cell, in our DFT code (168 atoms): 18 s on 32 vCPUs (AMD EPYC)."]}